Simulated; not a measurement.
{"formula": "CuMn4AlSe8", "space_group": "F-43m", "property": "Bader charges", "method": {"name": "r²SCAN, with Bader's analysis of the density", "program": "our DFT code", "known_error": "In our tests on over 100 crystals, our DFT code's and VASP's mean charges of an element differed by 0.01 e in the median, and by about 0.3 e at most, in perchlorates, where our DFT code's match a calculation with all the electrons."}, "notes": ["Sites are numbered by element in the order of the structure's list, and are given only where an element's atoms differ by 0.05 e or more.", "A Bader charge is not an oxidation state: in a salt it's usually smaller, and in an alloy it also counts how the atoms share the space.", "Our own script averages the atoms' charges, and gives any maximum of the density on a bond between two like atoms of a non-metal or metalloid to those atoms.", "Electrons between the atoms, as in an electride, count as an atom's unless the density has a maximum there.", "The remaining notes are on the crystal's structure and ground state.", "Without a U, r²SCAN can turn an insulating sulfide or selenide with moments into a metal, as r²SCAN did GaV₄S₈ in our tests, though most such metals had no gap in HSE06 either.", "r²SCAN can give a metal moments that are too large, or that the real one lacks, and can choose the wrong order."], "caution": "The crystal's structure or ground state is in some doubt; see the notes after the results.", "values": {"mean_charges_e": {"Cu": 0.49, "Mn": 1.2, "Al": 2.2, "Se": -0.94}, "charges_of_unlike_sites_e": {"Se1": -1.11, "Se2": -0.76}, "mean_basin_volumes_Å3": {"Cu": 15.1, "Mn": 11.3, "Al": 6.8, "Se": 28.9}}, "structure": {"cell": {"a": 10.606}, "sites": [["Cu", "4a", 0, 0, 0], ["Mn", "16e", 0.6289, 0.6289, 0.6289], ["Al", "4c", 0.25, 0.25, 0.25], ["Se", "16e", 0.3814, 0.3814, 0.3814], ["Se", "16e", 0.8701, 0.8701, 0.8701]], "relaxed_in": "r²SCAN", "starting_structure": "a calculated one, made by putting other elements into a structure from the Materials Project or the Crystallography Open Database and relaxing it with the learned potential PET-OMat"}, "ground_state": {"method": "r²SCAN", "program": "our DFT code", "energy_above_hull_meV_per_atom": 24, "magnetic_order": "ferromagnetic"}, "notes_on_the_results": {"notes": ["The remaining notes are on the crystal's structure and ground state.", "The Mn ions lie on a symmetry axis and, by a rough count from the net moment, may have their d level partly filled, and no run started from a Jahn–Teller distortion that alternates from ion to ion. So r²SCAN could have missed a gap that needs such a distortion, or an order of the orbitals or charges."]}, "run_times": {"this_property": ["Our DFT code, r²SCAN single point with Bader charges (14 atoms, 7×7×7 k-mesh, spin-polarised): 58 s on 16 vCPUs (AMD EPYC)."]}}